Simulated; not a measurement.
{"formula": "Ti3Cu4In2", "space_group": "P-3m1", "property": "plasma frequency and Fermi velocity", "method": {"name": "r²SCAN", "program": "The DFT code and BoltzTraP2 26.3.1", "known_error": "In our tests on 28 metals, its plasma frequencies missed the measured ones by 13% in the median and were mostly too high, most of all in the magnets Fe and FeSn, at 1.7 and 2.6 times the measured."}, "notes": ["BoltzTraP2 interpolated the bands from 444 irreducible k-points. The sums over the Fermi surface are at 300 K, without spin–orbit coupling. The plasma frequency is Drude's, unscreened. All electrons are taken to have one mean free path λ, which isn't calculated. Correlations that make electrons heavier are left out.", "These are the figures of the magnetic order that is given, and can change much with that order.", "The remaining notes are on the crystal's structure and ground state.", "r²SCAN can give a metal moments that are too large, or that the real one lacks, and can choose the wrong order."], "values": {"plasma_frequency_eV": 2.64, "rms_fermi_velocity_1e5_m_per_s": 3.39, "resistivity_times_mean_free_path_1e-16_ohm_m2": 25.8, "lowest_plasma_frequency_eV": 2.64, "highest_plasma_frequency_eV": 2.65, "resistivity_times_mean_free_path_along_best_axis_1e-16_ohm_m2": 25.2, "resistivity_times_mean_free_path_along_worst_axis_1e-16_ohm_m2": 26.1, "spin_polarisation_of_current_percent": 20}, "structure": {"cell": {"a": 4.385, "c": 8.247}, "sites": [["Ti", "1a", 0, 0, 0], ["Ti", "2d", "1/3", "2/3", 0.4245], ["Cu", "2c", 0, 0, 0.349], ["Cu", "2d", "1/3", "2/3", 0.0972], ["In", "2d", "1/3", "2/3", 0.7765]], "relaxed_in": "r²SCAN", "starting_structure": "a calculated one from the Alexandria database"}, "ground_state": {"method": "r²SCAN", "program": "dft", "energy_above_hull_meV_per_atom": 31, "magnetic_order": "ferromagnetic"}, "notes_on_the_results": {"notes": ["The plasma frequency is 2.65 eV in the ab plane and 2.64 along c, with a root mean square of 2.64.", "The resistivity times λ is 26.1 × 10⁻¹⁶ Ω m² in the ab plane and 25.2 along c, with a harmonic mean of 25.8.", "The mean plasma frequency is 2.05 eV for the majority spin and 1.67 eV for the minority spin, which add in squares. In these sums the two spins have 0.16 and 0.19 states per eV and atom, with root-mean-square velocities of 3.87 and 2.93 × 10⁵ m/s. With one relaxation time, the current's spin polarisation is 20%, in favour of the majority spin."]}, "run_times": {"this_property": ["r²SCAN single point with band energies, 5 runs (9 atoms, 1,152 k-points, spin-polarised): from 20 s (bands at 76 k-points) to 33 s (bands at 444 k-points) on 16 vCPUs, summing to 2.3 min.", "BoltzTraP2, band interpolation and Boltzmann transport, 3 runs (9 atoms, 8 bands): from 4 s (76 irreducible k-points) to 5 s (444 irreducible k-points) on 4 vCPUs (AMD EPYC), summing to 13 s.", "Together these used 37 vCPU-minutes."]}}